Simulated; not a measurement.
{"formula": "Hf3PdPt2Zn2Al", "space_group": "Amm2", "property": "relaxed structure and formation energy", "method": {"name": "r²SCAN", "program": "dft", "known_error": "On alloys and other crystals with few anions or none in our tests, it missed measured formation enthalpies by 0.05 eV per atom and volumes by 1.5% on average. Its competing phases and elements may have used any of our builds. Put on one zero, their energies agreed within 0.13 meV per atom in nine of ten, but about one magnetic run in fifty ended in another state."}, "notes": ["A learned potential took the relaxation's first steps, and DFT finished it. No distortion of lower symmetry was looked for, except any that an order of spins or orbitals brings, so the crystal may be unstable against one.", "The values with spin–orbit coupling rest on a further run, with no atom moved. All the others leave it out.", "The hull is built from a list of measured and predicted phases of these elements, in the same method. Most of those were relaxed by a learned potential and then loosely by DFT, which in a few left the potential's cell as it was.", "In our tests the cohesive energies of 22 transition metals missed by 0.4 eV per atom on average, and a compound carries its elements' errors in proportion.", "The states at the Fermi level are averaged over about 0.1 eV.", "A label such as Hf1 counts that element's sites, in the structure's order.", "Our list of phases has no other structure of this formula, so none was compared."], "structure": {"cell": {"a": 3.451, "b": 12.508, "c": 7.123}, "sites": [["Hf", "2a", 0, 0, 0], ["Hf", "4d", 0, 0.2045, 0.407], ["Pd", "2a", 0, 0, 0.6007], ["Pt", "4e", 0.5, 0.1632, 0.1098], ["Zn", "4e", 0.5, 0.1341, 0.7358], ["Al", "2b", 0.5, 0, 0.3475]], "relaxed_in": "r²SCAN", "before_relaxation": {"source": "a calculated one from the Open Quantum Materials Database", "space_group": "Amm2", "cell": {"a": 3.51, "b": 12.51, "c": 7.125}, "sites": [["Hf", "2a", 0, 0, 0], ["Hf", "4d", 0, 0.2046, 0.4052], ["Pd", "2a", 0, 0, 0.5975], ["Pt", "4e", 0.5, 0.1632, 0.1087], ["Zn", "4e", 0.5, 0.1332, 0.734], ["Al", "2b", 0.5, 0, 0.3461]]}}, "values": {"formation_energy_eV_per_atom": -0.874, "energy_above_hull_meV_per_atom": 0, "cohesive_energy_eV_per_atom": 5.44, "band_gap_eV": 0.0, "states_at_fermi_level_per_eV_per_atom": 0.45, "unenhanced_sommerfeld_coefficient_mJ_per_K2_per_mol_of_atoms": 1.06, "density_g_per_cm3": 12.85, "volume_Å3_per_atom": 17.08, "magnetic_order": "none", "formation_energy_with_spin_orbit_eV_per_atom": -0.875, "band_gap_with_spin_orbit_eV": 0.0, "states_at_fermi_level_with_spin_orbit_per_eV_per_atom": 0.51, "dimensions_of_bonding": 3, "is_polar": true, "nearest_neighbours_Å": {"Pd–Al": 2.5, "Pd–Zn": 2.59, "Pt–Al": 2.65, "Hf–Pt": 2.78}, "neighbours": {"Hf1": "4 Pt at 2.78 Å, 1 Pd at 2.84 Å, 2 Al at 3.02 Å, 4 Zn at 3.05 Å and 2 Hf at 3.45 Å", "Hf2": "4 Pt (2 at 2.78 and 2 at 2.79 Å), 1 Pd at 2.91 Å, 4 Zn (2 at 2.92 and 2 at 3.04 Å), 2 Al at 3.11 Å and 2 Hf at 3.45 Å", "Pd": "2 Al at 2.50 Å, 4 Zn at 2.59 Å and 3 Hf (1 at 2.84 and 2 at 2.91 Å)", "Pt": "1 Al at 2.65 Å, 2 Zn at 2.69 Å and 6 Hf (4 at 2.78 and 2 at 2.79 Å)", "Zn": "2 Pd at 2.59 Å, 2 Pt at 2.69 Å and 6 Hf (2 at 2.92, 2 at 3.04 and 2 at 3.05 Å)", "Al": "2 Pd at 2.50 Å, 2 Pt at 2.65 Å and 6 Hf (2 at 3.02 and 4 at 3.11 Å)"}, "shortest_distances_of_other_pairs_Å": {"Zn–Al": 3.23, "Zn–Zn": 3.35, "Pd–Pd": 3.45, "Pt–Pt": 3.45, "Al–Al": 3.45}, "lowest_mixture_of_other_formulas": [{"formula": "HfPtAl", "space_group": "P-62c", "share_of_atoms": 0.333, "formation_energy_eV_per_atom": -1.118, "structure_is_from": "the Materials Project"}, {"formula": "HfPdZn", "space_group": "Cmcm", "share_of_atoms": 0.333, "formation_energy_eV_per_atom": -0.584, "structure_is_from": "OQMD"}, {"formula": "HfPtZn", "space_group": "Cmcm", "share_of_atoms": 0.333, "formation_energy_eV_per_atom": -0.908, "structure_is_by_analogy": true}], "energy_above_that_mixture_meV_per_atom": -4}, "notes_on_the_results": {"notes": ["The formation energy is relative to hcp Hf, fcc Pd (ferromagnetic in r²SCAN, unlike the real metal; the moments lower that metal by about 10 meV per Pd atom), fcc Pt, hcp Zn and fcc Al.", "No lower state came from starting with parallel or opposed spins."]}, "run_times": {"relaxation_and_ground_state": ["The learned potential PET-MAD, first guess at the structure, which DFT may not use (9 atoms): 18 s on 4 vCPUs (AMD EPYC).", "r²SCAN single point, 11 runs (9 atoms): from 15 s (250 k-points, light settings) to 42 s (576 k-points) on 4 vCPUs (AMD EPYC), summing to 4.5 min.", "r²SCAN single point, 4 runs (18 atoms, spin-polarised, light settings): from 14 s (5×5×5 k-mesh) to 34 s (112 k-points) on 16 vCPUs (AMD EPYC), summing to 97 s.", "r²SCAN relaxation, 2 runs (9 atoms): 17 s (576 k-points, 4 steps) and 18 s (256 k-points, 5 steps) on 16 vCPUs (AMD EPYC).", "r²SCAN single point with band energies (9 atoms, 288 k-points, bands at 228 k-points): 18 s on 16 vCPUs (AMD EPYC).", "r²SCAN single point with density of states (9 atoms, 144 k-points, 1,152-point k-mesh for the density of states): 15 s on 16 vCPUs (AMD EPYC).", "r²SCAN+SOC single point with density of states (9 atoms, 144 k-points, 1,152-point k-mesh for the density of states): 51 s on 16 vCPUs (AMD EPYC).", "Together these used 77 vCPU-minutes."]}}